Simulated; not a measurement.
{"formula": "YWN3", "space_group": "C2/c", "property": "Seebeck coefficient against doping and temperature", "of": {"carriers": "electrons"}, "method": {"name": "Boltzmann equation at a constant relaxation time, on HSE06's bands with spin–orbit coupling, as our own script fitted them to its levels and r²SCAN's", "program": "The DFT code and BoltzTraP2 26.3.1"}, "notes": ["BoltzTraP2 interpolated the bands from 248 k-points that symmetry leaves distinct, and misses further points near the edges by about 1 meV.", "Each mass is that of one parabolic band with as many electrons and the same conductivity or Seebeck coefficient.", "The values without an axis are for grains of all orientations side by side. In so low a symmetry the axes are the conductivity's principal ones, which are found anew at each doping and temperature.", "While one sign of carrier conducts, the coefficient depends on how the relaxation time changes with energy, and not on its length. The second set of values has scattering in proportion to the density of states, which in doped crystals missed measurements by more, nearly always falling short, and sometimes had the wrong sign.", "Doping only moves the Fermi level in the static crystal's bands, which is crude at 10²¹ per cm³. Phonon drag and polarons are left out, and whether the crystal can be so doped or so heated isn't calculated.", "The remaining notes are on the crystal's structure and ground state.", "The gap in r²SCAN is typically 20 to 30% too narrow, by our tests."], "caution": "Some of these results are doubtful; see the notes after them.", "structure": {"cell": {"a": 10.997, "b": 9.484, "c": 6.237, "beta": 111.24}, "sites": [["Y", "4e", 0, 0.0893, 0.25], ["Y", "4e", 0, 0.7059, 0.25], ["W", "8f", 0.2091, 0.4093, 0.2321], ["N", "8f", 0.1112, 0.1097, 0.6535], ["N", "8f", 0.133, 0.2417, 0.154], ["N", "8f", 0.143, 0.5011, 0.4436]], "relaxed_in": "r²SCAN", "starting_structure": "a calculated one from the Materials Project"}, "values": {"net_doping_per_cm3": [1e+18, 1e+19, 1e+20, 1e+21], "seebeck_coefficient_microvolt_per_K": {"300 K": [-674, -476, -280, -97], "600 K": [-746, -548, -350, -158], "900 K": [-786, -588, -390, -194]}, "seebeck_coefficient_with_scattering_by_density_of_states_microvolt_per_K": {"300 K": [-614, -417, -224, -57], "600 K": [-704, -505, -308, -123], "900 K": [-757, -558, -361, -171]}, "seebeck_coefficient_by_axis_microvolt_per_K": {"best conducting": {"300 K": [-676, -478, -282, -98], "600 K": [-748, -549, -351, -159], "900 K": [-788, -589, -391, -196]}, "second": {"300 K": [-672, -474, -278, -93], "600 K": [-740, -542, -344, -150], "900 K": [-779, -580, -382, -186]}, "third": {"300 K": [-674, -476, -281, -104], "600 K": [-756, -558, -360, -171], "900 K": [-797, -599, -401, -206]}}, "conductivity_over_relaxation_time_1e18_per_ohm_m_s": {"300 K": [0.015, 0.15, 1.5, 12], "600 K": [0.01, 0.1, 1.0, 8.6], "900 K": [0.0077, 0.077, 0.76, 6.8]}, "conductivity_over_relaxation_time_by_axis_1e18_per_ohm_m_s": {"best conducting": {"300 K": [0.023, 0.23, 2.3, 18], "600 K": [0.016, 0.16, 1.6, 13], "900 K": [0.012, 0.12, 1.2, 11]}, "second": {"300 K": [0.015, 0.15, 1.5, 12], "600 K": [0.01, 0.1, 1.0, 8.3], "900 K": [0.0074, 0.074, 0.73, 6.4]}, "third": {"300 K": [0.0066, 0.066, 0.64, 5.2], "600 K": [0.0047, 0.047, 0.46, 4.1], "900 K": [0.0037, 0.037, 0.37, 3.4]}}, "fermi_level_above_the_conduction_band_bottom_eV": {"300 K": [-0.14, -0.08, -0.02, 0.07], "600 K": [-0.34, -0.23, -0.1, 0.03], "900 K": [-0.57, -0.39, -0.21, -0.02]}, "conductivity_mass_in_electron_masses": {"300 K": [1.9, 1.9, 1.9, 2.4], "600 K": [2.8, 2.8, 2.8, 3.3], "900 K": [3.7, 3.7, 3.7, 4.1]}, "seebeck_mass_in_electron_masses": {"300 K": [4.1, 4.1, 4.0, 3.5], "600 K": [3.5, 3.5, 3.5, 3.3], "900 K": [3.2, 3.2, 3.2, 3.0]}, "highest_power_factor_over_relaxation_time_1e10_W_per_m_K2_s": {"300 K": 15, "600 K": 22, "900 K": 26}, "doping_at_that_power_factor_per_cm3": {"300 K": 4e+20, "600 K": 7e+20, "900 K": 1e+21}, "seebeck_coefficient_at_that_power_factor_microvolt_per_K": {"300 K": -174, "600 K": -186, "900 K": -194}, "gap_of_these_bands_eV": 3.36}, "ground_state": {"method": "r²SCAN", "program": "dft", "energy_above_hull_meV_per_atom": 14, "magnetic_order": "none"}, "notes_on_the_results": {"notes": ["The bands are r²SCAN's, corrected by a fit to HSE06's own levels at 36 k-points. Near the edges the fit misses a point that is left out of it by about 6 meV, on average.", "The bands have a gap of 3.36 eV, against a gap of 2.69 eV in r²SCAN with spin–orbit coupling.", "Within 0.3 eV of their bottom, the conduction bands have minima at a point near k = (0, 0.6, 0) (2 valleys), at a point near k = (0.1, 0, −0.43) (2 valleys) and at a point near k = (0.72, 0.12, −0.14) (2 valleys, 0.18 eV higher). Here k is in the reciprocal axes of the conventional cell. Valleys with a barrier of under 15 meV between them count as one.", "The highest power factor is sought among the dopings of 10¹⁷ to 10²¹ per cm³ that give the coefficient the carriers' own sign, and leave the Fermi level within 0.5 eV of the gap. At 900 K it is still rising at one of those limits.", "The remaining notes are on the crystal's structure and ground state.", "The crystal lies 14 meV per atom above another structure of this formula, one from our own calculations in space group Pnma."], "on_the_method": {"known_error": "In our only tests with gaps over 1 eV in r²SCAN, on three oxides and TiCoSb, whose gaps reach 2.2 eV, it fell short of all 14 measured coefficients, typically by a third."}}, "run_times": {"this_property": ["r²SCAN+SOC single point with band energies, 7 runs (20 atoms, 36 k-points): from 14 s (bands at 6 k-points) to 53 s (bands at 91 k-points) on 16 vCPUs (AMD EPYC), summing to 3.5 min.", "Gaussian-process model of a hybrid's correction to the bands, 3 runs: 2 s each on 4 vCPUs (AMD EPYC), summing to 6 s.", "HSE06+SOC single point with band energies, 2 runs (20 atoms, 12 k-points, light settings): 3.9 min (bands at 18 k-points) and 4.0 min (bands at 12 k-points) on 16 vCPUs (AMD EPYC).", "BoltzTraP2, band interpolation and Boltzmann transport (20 atoms, 15 bands, 248 irreducible k-points): 6 s on 4 vCPUs (AMD EPYC).", "BoltzTraP2, band interpolation and search for valleys (20 atoms, 15 bands, 248 irreducible k-points): 3 s on 4 vCPUs (AMD EPYC).", "Together these used 3.1 vCPU-hours."]}}